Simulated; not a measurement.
{"formula": "BiBrCl2", "space_group": "Cm", "property": "spin–orbit splittings at the band edges", "method": {"name": "r²SCAN with spin–orbit coupling", "program": "dft", "known_error": "In our tests on 11 semiconductors with no atom heavier than tellurium, r²SCAN's split-off energies were typically 5% under the measured ones (in Carrier and Wei, arXiv:cond-mat/0403409), while its gaps are usually too narrow, and its spin splittings have had only one test against measurement (Sakano et al., arXiv:1205.3005)."}, "notes": ["The bands, and so the gap, were made self-consistent with spin–orbit coupling, with no atom moved.", "Coordinates of k are in the reciprocal axes of the conventional cell.", "The remaining notes are on the crystal's structure and ground state.", "Without spin–orbit coupling, the gap in r²SCAN+rVV10 of a compound of Pb, Bi or Po can be far wider than the real one, as it is in PbTe and Bi₂Te₃.", "With spin–orbit coupling a gap in r²SCAN+rVV10 is usually too narrow, so it needn't be nearer the real one than the gap without."], "structure": {"cell": {"a": 7.051, "b": 12.045, "c": 6.575, "beta": 110.81}, "sites": [["Bi", "4b", 0, 0.1662, 0], ["Br", "4b", 0.2414, 0.1674, 0.7308], ["Cl", "2a", 0.2314, 0, 0.2519], ["Cl", "2a", 0.7719, 0, 0.7472], ["Cl", "4b", 0.2542, 0.3264, 0.243]], "relaxed_in": "r²SCAN+rVV10", "starting_structure": "a guess, made by putting other elements into another crystal's structure, and relaxing or resizing it with learned potentials"}, "values": {"r²SCAN_gap_without_the_coupling_eV": 3.33, "r²SCAN_gap_with_the_coupling_eV": 2.4, "valence_top_at": "near k = (0.25, 0, 0.15)", "conduction_bottom_at": "near k = (0.03, 0, −0.4)", "valence_spin_splitting_meV": 59, "conduction_spin_splitting_meV": 46, "conduction_spin_splitting_coefficient_α_eV_Å": 0.23}, "ground_state": {"method": "r²SCAN+rVV10", "program": "dft", "energy_above_hull_meV_per_atom": 23, "magnetic_order": "none"}, "notes_on_the_results": {"notes": ["Without the coupling, the conduction edge at the zone-boundary point k = (0, 0, 0.5) has three levels within 1.11 eV. With it, the second pair of levels there lies 1.17 eV higher than the first, and the third 1.81 eV higher. The closest fit to one threefold level has a split-off energy of 1.22 eV. That doesn't count as a value, since levels so far apart may be unrelated, and fit by chance.", "Without the coupling, the valence edge isn't a threefold level that lies clear of the other bands, so it gets no split-off energy.", "Spins at the valence edge: the band's two branches lie 59 meV apart, with their spins along [0 1 0]. The edge is a valley away from the k-points at which time reversal makes them meet, so it has no linear coefficient. Of such points the band comes nearest to the edge at the zone-boundary point k = (0, 0, 0.5), 102 meV lower, near which its branches part by 2αk, with α of 0.46 eV Å along [0 1 0], 0.08 roughly along [1 0 0], and next to nothing at right angles to both.", "Spins at the conduction edge: the band's two branches lie 46 meV apart. The edge lies 0.119 Å⁻¹ from the zone-boundary point k = (0, 0, 0.5), where time reversal makes them meet, and 13 meV lower than the band there. Near that point they part by 2αk, with a linear coefficient α of 0.23 eV Å roughly along [1 0 1], 0.14 along [0 1 0], and next to nothing at right angles to both. The spins keep mostly to one axis, along [0 1 0]. Their component along it makes up 98% of their squared length, with each direction of k weighted by its splitting squared. But the spin–orbit field that splits the branches keeps less to one axis than the spins do, since they follow it more fully along some axes than along others. The field's share, which is the largest α² over the sum of α² along α's three principal axes, is 73%, and counts as the overall share. Rashba's pattern makes up 50% of the spins' squared length, with the same weights.", "The remaining notes are on the crystal's structure and ground state.", "An estimate puts this formula's other structure higher. It rests on a stored DFT result in the DFT code's r²SCAN+D4, shifted by a fit to the scale of the DFT code's r²SCAN+rVV10. Only the shift depends on a structure that a learned potential relaxed."]}, "run_times": {"this_property": ["r²SCAN single point, 2 runs (8 atoms): 10 s (36 k-points) and 21 s (135 k-points) on 4 vCPUs (Intel Xeon).", "r²SCAN single point with band energies, 3 runs (8 atoms, 36 k-points): from 12 s (bands at 10 k-points) to 30 s (bands at 35 k-points) on 4 vCPUs (Intel Xeon), summing to 72 s.", "r²SCAN+SOC single point with band energies (8 atoms, 36 k-points, with a search for the band edges over many further k-points): 18 s on 16 vCPUs (AMD EPYC).", "Together these used 12 vCPU-minutes."]}}